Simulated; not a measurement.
{"formula": "Cu2ZrGa", "space_group": "Fm-3m", "property": "relaxed structure and formation energy", "method": {"name": "r²SCAN", "program": "dft", "known_error": "On alloys and other crystals with few anions or none in our tests, it missed measured formation enthalpies by 0.05 eV per atom and volumes by 1.5% on average. Its competing phases and elements may have used any of our builds. Put on one zero, their energies agreed within 0.13 meV per atom in nine of ten, but about one magnetic run in fifty ended in another state."}, "notes": ["A learned potential took the relaxation's first steps, and DFT finished it. No distortion of lower symmetry was looked for, except any that an order of spins or orbitals brings, so the crystal may be unstable against one.", "The hull is built from a list of measured and predicted phases of these elements, in the same method. Most of those were relaxed by a learned potential and then loosely by DFT, which in a few left the potential's cell as it was.", "In our tests the cohesive energies of 22 transition metals missed by 0.4 eV per atom on average, and a compound carries its elements' errors in proportion.", "The states at the Fermi level are averaged over about 0.1 eV.", "The formation energy is relative to fcc Cu, ω-Zr (lower in r²SCAN than its usual form) and α-Ga."], "values": {"formation_energy_eV_per_atom": -0.328, "energy_above_hull_meV_per_atom": 61, "cohesive_energy_eV_per_atom": 4.41, "band_gap_eV": 0.0, "states_at_fermi_level_per_eV_per_atom": 0.28, "unenhanced_sommerfeld_coefficient_mJ_per_K2_per_mol_of_atoms": 0.67, "density_g_per_cm3": 8.1, "volume_Å3_per_atom": 14.75, "magnetic_order": "none", "dimensions_of_bonding": 3, "is_polar": false, "nearest_neighbours_Å": {"Cu–Ga": 2.68, "Cu–Zr": 2.68}, "neighbours": {"Cu": "4 Zr at 2.68 Å, 4 Ga at 2.68 Å and 6 Cu at 3.09 Å", "Zr": "8 Cu at 2.68 Å and 6 Ga at 3.09 Å", "Ga": "8 Cu at 2.68 Å and 6 Zr at 3.09 Å"}, "lowest_mixture_of_other_formulas": [{"formula": "Zr6Cu16Ga7", "space_group": "Fm-3m", "share_of_atoms": 0.573, "formation_energy_eV_per_atom": -0.352, "structure_is_by_analogy": true}, {"formula": "ZrCuGa", "space_group": "P-6m2", "share_of_atoms": 0.335, "formation_energy_eV_per_atom": -0.512, "structure_is_by_analogy": true}, {"formula": "Zr14Cu51", "space_group": "P-6", "share_of_atoms": 0.092, "formation_energy_eV_per_atom": -0.176, "structure_is_from": "the Materials Project"}], "energy_above_that_mixture_meV_per_atom": 61}, "structure": {"cell": {"a": 6.18}, "sites": [["Cu", "8c", 0.25, 0.25, 0.25], ["Zr", "4a", 0, 0, 0], ["Ga", "4b", 0.5, 0.5, 0.5]], "relaxed_in": "r²SCAN", "before_relaxation": {"source": "a calculated one from the Alexandria database", "space_group": "Fm-3m", "cell": {"a": 6.245}, "sites": [["Cu", "8c", 0.25, 0.25, 0.25], ["Zr", "4a", 0, 0, 0], ["Ga", "4b", 0.5, 0.5, 0.5]]}}, "notes_on_the_results": {"notes": ["Another structure of this formula, one from Alexandria in space group P6_3/mmc, lies 40 meV per atom below the crystal. That structure has a formation energy of −0.368 eV per atom and 15.1 Å³ per atom, and is listed with 8 atoms in its primitive cell. On its own mesh of k-points, that structure's gap is zero in r²SCAN.", "The relaxed crystal is itself among the listed phases, one built by analogy.", "No lower state came from starting with parallel spins."]}, "run_times": {"relaxation_and_ground_state": ["The learned potential PET-MAD, first guess at the structure, which DFT may not use (4 atoms): 9 s on 4 vCPUs (Intel Xeon).", "r²SCAN single point, 4 runs (4 atoms): from 4 s (8×8×8 k-mesh, spin-polarised, light settings) to 8 s (6×6×6 k-mesh, spin-polarised) on 4 vCPUs, summing to 22 s.", "r²SCAN relaxation, 2 runs (4 atoms): 8 s (9×9×9 k-mesh, 4 steps) and 11 s (15×15×15 k-mesh, 5 steps) on 4 vCPUs.", "r²SCAN single point with band energies (4 atoms, 9×9×9 k-mesh, bands at 132 k-points): 12 s on 4 vCPUs (Intel Xeon).", "Together these used 4.1 vCPU-minutes."]}}